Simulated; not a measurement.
{"formula": "Cs4HClF2", "space_group": "P2/m", "property": "effective masses", "method": {"name": "r²SCAN+rVV10 without spin–orbit coupling or phonons, as the bare bands' conductivity masses, averaged over each edge's carriers at 300 K", "program": "The DFT code and BoltzTraP2 26.3.1", "known_error": "We have no test on bands as narrow as its holes', whose masses depend strongly on the functional, and whose real carriers often hop as small polarons, while in our tests the electrons' masses of 12 semiconductors were 8% off HSE06's."}, "notes": ["A carrier's mass is the harmonic mean over directions.", "The distance to the next band is the least at one k-point, among the states within 0.1 eV of the edge.", "A density-of-states mass gives the effective density of states at 300 K, and can lie under the conductivity mass where a band isn't parabolic.", "Coordinates of k are in the reciprocal axes of the conventional cell.", "The remaining notes are on the crystal's structure and ground state.", "The gap in r²SCAN+rVV10 is typically 20 to 30% too narrow, by our tests."], "structure": {"cell": {"a": 7.669, "b": 4.409, "c": 7.815, "beta": 109.01}, "sites": [["Cs", "2m", 0.2284, 0, 0.7147], ["Cs", "2n", 0.2487, 0.5, 0.2766], ["H", "1a", 0, 0, 0], ["Cl", "1e", 0.5, 0.5, 0], ["F", "1f", 0, 0.5, 0.5], ["F", "1g", 0.5, 0, 0.5]], "relaxed_in": "r²SCAN+rVV10", "starting_structure": "a calculated one from the Alexandria database"}, "values": {"electron_mass_mₑ": 0.77, "electron_masses_by_direction_mₑ": {"along b": 0.66, "at 2° from the normal to the ab plane": 0.74, "at 2° from a": 0.96}, "electron_density_of_states_mass_mₑ": 1.4, "effective_density_of_conduction_states_at_300_K_per_cm3": 4e+19, "conduction_bottom_at": "Γ", "distance_to_the_next_conduction_band_eV": 0.0, "hole_mass_mₑ": 10, "hole_masses_by_direction_mₑ": {"along b": 5.3, "at 2° from c": 14, "at 2° from the normal to the bc plane": 28}, "hole_density_of_states_mass_mₑ": 8.9, "effective_density_of_valence_states_at_300_K_per_cm3": 6.7e+20, "valence_top_at": "zone-boundary point k = (0.5, 0.5, 0)", "distance_to_the_next_valence_band_eV": 2.38}, "ground_state": {"method": "r²SCAN+rVV10", "program": "dft", "energy_above_hull_meV_per_atom": 37, "magnetic_order": "none"}, "run_times": {"this_property": ["r²SCAN+rVV10 single point with band energies, 5 runs (8 atoms, 36 k-points): from 8 s (bands at 72 k-points) to 17 s (bands at 320 k-points) on 16 vCPUs (Intel Xeon), summing to 59 s.", "BoltzTraP2, band interpolation and Boltzmann transport (8 atoms, 4 bands, 588 irreducible k-points): 4 s on 4 vCPUs (AMD EPYC).", "Together these used 16 vCPU-minutes."]}}